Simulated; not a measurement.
{"formula": "TaNi2B2", "space_group": "Cmc2_1", "property": "plasma frequency and Fermi velocity", "method": {"name": "r²SCAN", "program": "The DFT code and BoltzTraP2 26.3.1", "known_error": "In our tests on 28 metals, its plasma frequencies missed the measured ones by 13% in the median and were mostly too high, most of all in the magnets Fe and FeSn, at 1.7 and 2.6 times the measured."}, "notes": ["BoltzTraP2 interpolated the bands from 344 irreducible k-points. The sums over the Fermi surface are at 300 K, without spin–orbit coupling. The plasma frequency is Drude's, unscreened. All electrons are taken to have one mean free path λ, which isn't calculated. Correlations that make electrons heavier are left out."], "caution": "The crystal's structure or ground state is in some doubt; see the notes after the results.", "values": {"plasma_frequency_eV": 3.47, "rms_fermi_velocity_1e5_m_per_s": 3.03, "resistivity_times_mean_free_path_1e-16_ohm_m2": 13.4, "lowest_plasma_frequency_eV": 2.65, "highest_plasma_frequency_eV": 4.44, "resistivity_times_mean_free_path_along_best_axis_1e-16_ohm_m2": 8.52, "resistivity_times_mean_free_path_along_worst_axis_1e-16_ohm_m2": 24.4}, "structure": {"cell": {"a": 3.228, "b": 9.584, "c": 6.242}, "sites": [["Ta", "4a", 0, 0.0851, 0], ["Ni", "4a", 0, 0.189, 0.3928], ["Ni", "4a", 0, 0.382, 0.1518], ["B", "4a", 0, 0.2614, 0.6988], ["B", "4a", 0, 0.4341, 0.8095]], "relaxed_in": "r²SCAN", "starting_structure": "a calculated one from the Alexandria database"}, "ground_state": {"method": "r²SCAN", "program": "dft", "energy_above_hull_meV_per_atom": 35, "magnetic_order": "none"}, "notes_on_the_results": {"notes": ["The plasma frequency is 4.44 eV along c, 3.05 along b and 2.65 along a, with a root mean square of 3.47. On their own k-mesh, these sums have 0.48 states per eV and atom at the Fermi level.", "The resistivity times λ is 8.52 × 10⁻¹⁶ Ω m² along c, 15.3 along b and 24.4 along a, with a harmonic mean of 13.4.", "The remaining notes are on the crystal's structure and ground state.", "Another structure of this formula, one from Alexandria in space group I4/mmm, lies 15 meV per atom below the crystal."]}, "run_times": {"this_property": ["r²SCAN single point with band energies (10 atoms, 432 k-points, bands at 144 k-points): 21 s on 4 vCPUs (AMD EPYC).", "r²SCAN single point with band energies, 2 runs (10 atoms, 432 k-points): 21 s (bands at 344 k-points) and 22 s (bands at 320 k-points) on 16 vCPUs (Intel Xeon).", "BoltzTraP2, band interpolation and Boltzmann transport, 2 runs (10 atoms, 7 bands): 3 s (144 irreducible k-points) and 5 s (344 irreducible k-points) on 4 vCPUs (AMD EPYC).", "Together these used 13 vCPU-minutes."]}}